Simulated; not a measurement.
{"step": "CH3CH(CH3)NCHCHNC(CH)CH3* → CH3CH(CH3)NCCHNC(CH)CH3* + H*", "face": "CoAl(110)", "about": "Part of a network of reactions for the thermal atomic layer deposition of CoAl on itself. The slab was cut from the crystal at rev-vdW-DF2's lattice (a = 2.839 Å), and is 6.2 Å thick, with its lowest 50% of atoms held and Al and Co outermost. It's the face that NiAl and RhAl have lowest in rev-vdW-DF2, and its surface energy is 5% above that of CoAl's own lowest, (210), at the middle of the film's range of chemical potentials. In rev-vdW-DF2's tests of this slab with Cl, CO and an adatom, a finer k-mesh than the energies' moved an energy of adsorption by up to 0.02 eV (0.8%), a wider cell (where the site was the same) by 0.006 eV (0.3%), and more held layers by 0.04 eV (1.9%), where the percentages are of those energies' mean size. The clean slab has no moment in rev-vdW-DF2, but r²SCAN+rVV10 has a magnetic state that is 41 meV an atom lower, which isn't used.", "method": "Plane-wave PAW DFT in our DFT code. rev-vdW-DF2 made the structures and vibrations, from starts that learned potentials proposed, and r²SCAN+rVV10, optB88-vdW and RPBE are single points on those structures. optB88-vdW is close kin to rev-vdW-DF2, so their agreement shows little, and RPBE has no dispersion, so it binds large fragments too weakly. A star marks what is adsorbed. Each fragment is alone in its cell on a clean face, where a film that grows is crowded and rough. Energies are electronic, with no zero-point energy unless they say so. The slab is Al56Co56, with its lowest 56 atoms held, in a cell of 1.60 nm² by 25 Å, with a dipole correction. Its k-mesh is 2×2 shifted for structures and 2×2 shifted for energies, which are extrapolated from a Gaussian smearing of 0.2 eV. Each energy had a search for lower electronic states. rev-vdW-DF2's also tested for a magnet, and the other methods have spin only where it found one. Wavenumbers are with the slab held still, so by the reduced mass the stretch of a bond to one of its atoms is too low, by up to about half where that atom is much the lighter. Reactants and products are each at their lowest found, and apart, from runs that aren't among those timed here. Atoms count as bonded within 1.22 times the sum of their covalent radii plus 0.1 Å, and hollows of different stacking aren't told apart.", "search": "The learned potential PET-MAD began 18 scans and 40 guesses with the bonds half made, and refined the lowest, which it also tried at 24 other places. Another learned potential climbed from 32 copies of the lowest tops. DFT tried 2 of the lowest paths, and a lower one may exist. Moves between sites and conformers are taken to be faster than the step. One calculator jumped between all these structures, which is the likely cause of any warning on its trajectory's energy.", "known_errors": ["Against 15 barriers of small molecules on Ru, Rh, Ir and NiAl, derived from measurements (three are those of functionals that match molecular beams, one of them RPBE), the mean absolute error was 0.41 eV (46% of the mean size) in rev-vdW-DF2, 0.50 (55%) in r²SCAN+rVV10, 0.35 (39%) in optB88-vdW and 0.16 (18%) in RPBE. On average rev-vdW-DF2 put the 7 from the gas 0.56 eV (77%) too low, the 5 splittings on the surface 0.29 eV (31%) too low and the 3 recombinations 0.28 eV (22%) too high. In rev-vdW-DF2, 29 differences between them of over 0.2 eV (0.87 on average) were 58% off, and 86% had the right sign. So rev-vdW-DF2 missed our pass mark (0.2 eV and 25%, with differences under 50% off and 85% right in sign). RPBE met it. Trends between faces are barely tested. No measured case had a halogen, a precursor or a large ligand, or was on Mo or a silicide.", "A random 162 steps were searched again on PET-MAD alone, about three times as hard and from another seed. In rev-vdW-DF2 its top was over 0.1 eV lower (about 14% of a typical barrier) in 24, and that much higher in 11. Only 10 of the lower ones were converged saddles that lead to the products, and those were at most 0.5 eV lower.", "As a test of the program alone, VASP made r²SCAN+rVV10 single points on the same structures for 1099 steps of smaller fragments without spin. Its barriers differed from our DFT code's by a mean 0.004 eV (0.6% of their mean size), and by at most 0.03."], "outcome": "The top is a saddle that was converged on DFT's forces, with a negative curvature along its mode. DFT relaxations from its two sides gave the structures before and after it. Those could stop at 0.05 eV/Å, so either may be a shelf and no true minimum.", "top_above_the_reactants_eV": {"rev-vdW-DF2": 0.8, "r²SCAN+rVV10": 0.73, "optB88-vdW": 0.81, "RPBE": 0.73, "range": "0.08 eV, 10% of their mean size (0.08 eV without RPBE)"}, "reaction_energy_eV": {"rev-vdW-DF2": -0.47, "r²SCAN+rVV10": -0.56, "optB88-vdW": -0.42, "RPBE": -0.47, "range": "0.14 eV, 29% of their mean size (0.14 eV without RPBE)", "signs": "agree"}, "rates": {"about": "By transition-state theory, at kT/h over the highest in free energy of the top and the two sides, with no tunnelling, diffusion or count of equivalent paths. Where two fragments meet, a constant is per site, and is to be multiplied by both coverages. The adsorbate's atoms vibrate harmonically on a rigid slab, with imaginary modes and those under 50 cm⁻¹ raised to that, which understates the entropy of what is loosely bound.", "°C": [200, 300, 400], "forward": {"rev-vdW-DF2_zero_point_change_to_the_top_eV": -0.12, "rev-vdW-DF2_prefactor_over_the_top_at_300_°C_per_s": "1.1e+13", "log10_rate_constant_per_s": {"rev-vdW-DF2": [5.8, 7.1, 8.0], "r²SCAN+rVV10": [6.5, 7.7, 8.6], "optB88-vdW": [5.7, 7.0, 8.0], "RPBE": [6.5, 7.7, 8.5], "range": [0.8, 0.7, 0.6], "range_without_RPBE": [0.8, 0.7, 0.6]}}, "backward": {"rev-vdW-DF2_zero_point_change_to_the_top_eV": 0.01, "rev-vdW-DF2_prefactor_over_the_top_at_300_°C_per_s": "1.3e+13", "log10_rate_constant_per_s": {"rev-vdW-DF2": [-0.6, 1.8, 3.6], "r²SCAN+rVV10": [-0.7, 1.7, 3.4], "optB88-vdW": [-0.1, 2.2, 3.9], "RPBE": [0.1, 2.4, 4.0], "range": [0.8, 0.7, 0.6], "range_without_RPBE": [0.6, 0.5, 0.5]}}}, "in_rev-vdW-DF2": {"apart": {"CH3CH(CH3)NCHCHNC(CH)CH3*": "C to 1 Al and 2 Co; C to 1 Co (×2); N to 1 Al; C to 1 Al and 1 Co; N to 1 Al and 1 Co", "CH3CH(CH3)NCCHNC(CH)CH3*": "C to 1 Al and 2 Co (×2); C to 1 Co; N to 1 Al; C to 1 Al; N to 1 Al and 1 Co", "H*": "H to 2 Co"}, "along_the_path": {"before": {"eV_against_the_top_on_the_structures_mesh": -0.04, "parting_C11–H12_Å": 1.2, "bonded": "C to 1 Al and 1 Co (×2); C to 1 Al; N to 1 Al and 1 Co; C to 1 Co; H to 1 Co; N to 2 Al"}, "top": {"eV_against_the_top_on_the_structures_mesh": 0.0, "parting_C11–H12_Å": 1.46, "bonded": "C to 1 Al and 1 Co (×2); C to 1 Al; N to 1 Al and 1 Co; C to 1 Co; H to 1 Co; N to 2 Al"}, "after": {"eV_against_the_top_on_the_structures_mesh": -0.53, "parting_C11–H12_Å": 2.44, "bonded": "C to 1 Al and 1 Co (×2); C to 1 Al; N to 1 Al and 1 Co; C to 1 Co; H to 1 Al and 2 Co; N to 2 Al"}}, "at_the_top": {"bonds_to_the_slab_Å": {"C1–Co(s)": [1.94], "C1–Al(s)": [2.2], "C3–Al(s)": [2.51], "N8–Al(s)": [1.98], "N8–Co(s)": [2.08], "C9–Co(s)": [2.11], "C11–Co(s)": [1.89], "C11–Al(s)": [2.26], "H12–Co(s)": [1.54], "N13–Al(s)": [2.13, 2.13]}, "own_bonds_Å": {"C1–C3": 1.39, "C3–C4": 1.5, "C3–N8": 1.41, "N8–C9": 1.39, "C9–C11": 1.45, "C11–N13": 1.39, "N13–C14": 1.49, "C14–C16": 1.53, "C14–C20": 1.53}, "bader_charge_e": -2.22, "bader_charges_e": {"C1": -0.54, "C3": 0.25, "C4": 0.03, "N8": -1.36, "C9": 0.29, "C11": 0.06, "N13": -1.38, "C14": 0.32, "C16": 0.01, "C20": 0.02}, "work_function_eV": {"clean": 5.01, "with_it": 4.1}, "d_band_centre_of_the_bonded_atoms_when_clean_eV": -0.72, "largest_move_of_a_slab_atom_Å": 0.2, "wavenumbers_cm-1": "629i 61 72 81 95 141 179 203 222 229 240 248 270 302 309 376 381 423 432 469 514 560 594 630 662 724 766 786 794 864 898 904 925 984 1003 1067 1093 1104 1116 1149 1192 1217 1264 1304 1340 1347 1351 1358 1367 1389 1424 1425 1436 1446 1448 1451 1779 2908 2908 2922 2936 2960 2968 2989 3000 3004 3015 3039 3104", "structure_Å": "C1 0.00 0.00 1.53; H2 -0.92 0.07 2.13; C3 0.96 -0.79 2.16; C4 0.74 -1.56 3.43; H5 -0.25 -1.34 3.83; H6 0.81 -2.65 3.25; H7 1.50 -1.30 4.19; N8 2.22 -0.87 1.52; C9 3.22 -1.75 1.91; H10 3.04 -2.41 2.76; C11 4.53 -1.50 1.37; H12 4.71 -0.06 1.26; N13 5.69 -2.22 1.62; C14 6.07 -2.81 2.94; H15 7.08 -3.20 2.75; C16 5.21 -3.99 3.40; H17 5.05 -4.71 2.58; H18 5.72 -4.51 4.22; H19 4.22 -3.68 3.78; C20 6.15 -1.71 3.98; H21 5.16 -1.27 4.18; H22 6.54 -2.11 4.93; H23 6.83 -0.90 3.65; Al(s) 0.08 -1.48 -0.09; Co(s) 0.04 1.02 -0.12; Al(s) 2.40 0.37 -0.01; Co(s) 2.56 -2.19 -0.04; Al(s) 4.87 -3.19 -0.09; Co(s) 4.71 -0.49 -0.22; Al(s) 7.02 -1.45 0.14"}}, "notes": ["Whatever has over nine atoms other than H is in a wider cell than the rest. Each energy is taken against its own cell's clean slab."], "doubts": ["Some of these results are doubtful; see the notes after them."], "notes_on_the_results": {"doubts": ["CH3CH(CH3)NCCHNC(CH)CH3* had the program's warning on its electronic state: unconfirmed nonmagnetic state.", "The top had the program's warning on its electronic state: unconfirmed nonmagnetic state."]}, "run_times": ["a search for a fragment's poses with the learned potential PET-MAD (135 atoms): 1,049 s on 16 vCPUs (AMD EPYC).", "a search for a step's saddles with the learned potential PET-MAD (135 atoms): 1,252 s on 16 vCPUs (Intel Xeon).", "rev-vdW-DF2 search for a saddle and its ends in our DFT code, with the learned potential PET-MAD choosing the steps, 2 runs (135 atoms): 178 to 2,849 s each on 16 vCPUs (Intel Xeon).", "rev-vdW-DF2 relaxation of a slab in our DFT code (112 atoms): 90 s on 16 vCPUs (AMD EPYC).", "rev-vdW-DF2 single point on a slab in our DFT code, with a search for lower electronic states, 3 runs (112 to 135 atoms): 39 to 2,593 s each on 16 vCPUs (AMD EPYC, Intel Xeon).", "r²SCAN+rVV10 single point on a slab in our DFT code, with a search for lower electronic states, 2 runs (112 to 135 atoms): 229 to 266 s each on 16 vCPUs (AMD EPYC, Intel Xeon).", "optB88-vdW single point on a slab in our DFT code, with a search for lower electronic states, 2 runs (112 to 135 atoms): 45 to 59 s each on 16 vCPUs (AMD EPYC).", "RPBE single point on a slab in our DFT code, with a search for lower electronic states, 2 runs (112 to 135 atoms): 37 to 87 s each on 16 vCPUs (AMD EPYC, Intel Xeon).", "searches for saddles and their ends with a learned potential, and not DFT (135 atoms): 37 s on one shared H100.", "rev-vdW-DF2 force constants of an adsorbate by finite differences in our DFT code, 4 runs (135 atoms): 918 to 3,598 s each on 16 vCPUs (AMD EPYC, Intel Xeon)."]}